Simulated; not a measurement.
{"what": "The least recoil energy that knocks O off a surface, as in sputtering and in the ion step of plasma atomic layer etching", "surface": "bare tetragonal SrTiO₃(001), TiO₂-ended", "kick": "It's given to the O atom, along the outward normal.", "series": "Other records change the material, its ending, the modifier, its coverage, the kicked atoms or the angle.", "method": "Born–Oppenheimer molecular dynamics in plane-wave PAW DFT, with r²SCAN in VASP, a cutoff of 400 eV and no dipole correction. It has Γ alone, Gaussian smearing of 0.08 eV, whose free energy it follows, and the PAW files O, Sr_sv and Ti_pv.", "search": "The kicked atoms are given one common velocity, and the rest start still, at 0 K. Velocity Verlet moves them on VASP's forces, with no thermostat and a time step that keeps each move under about 0.1 Å. As bonds stretch, the electrons are solved again from spin-polarised starts, and a lower state is taken. A trial near the threshold then goes back to about where that state became the lower. The energy that it still gains is added to the outward motion of the kicked atoms and their ligands. A trial ends once the leading atom has turned back, or has come clear, with whatever it carries, by 2.5 Å more than the covalent radii's sum and at least 4 Å, or by 0.8 Å less once it's over the whole slab and pulled by under 0.2 eV/Å. One that does neither in 1.6 ps or 700 steps, or that nears the slab's next image, counts as not leaving. One that is clear counts as leaving if it has energy to spare. That is its kinetic energy along the normal, less the binding that remains and the numerical drift of the total energy, of which a hot molecule, or one with atoms that weren't kicked, is charged only its rise's share. The binding comes from the slab and the fragment calculated apart, each neutral and as it stands. Kicks are tried until one that takes it off and one that doesn't lie within 6%. That assumes that a stronger kick never does less, which can fail where the atom runs into others or can take them with it. Where that seemed likely, a weaker kick was tried too.", "limits": "This is one site and one direction, and counts only the first flight. What leaves is taken to be neutral, and the electrons stay in their lowest state that was found. Their total spin is free to change, which a real flight may be too quick for, and would then cost more. There are no vibrations, which would spread the threshold, and no spin–orbit coupling, which would lower it for a heavy open-shell atom. It isn't the ion energy at which sputtering begins, since an ion passes on only part of its energy, and that has to be turned outwards.", "check_against_measurements": "Three thresholds in r²SCAN were checked against electron-beam damage. A threshold's largest part is the energy to free an atom, which was checked by 24 elements' cohesive energies, without zero-point or spin–orbit terms. In r²SCAN those are a mean of 0.36 eV (6%) off, and the differences between elements 0.51 eV (25%), of which 94% have the right sign. The three thresholds meet the marks that were set beforehand, and those differences miss theirs, of 20%. Neither check has a surface of this sort, so it's unchecked.", "slab": "Sr₁₆Ti₂₄O₆₄, over 121 Å². The slab was cut from the bulk crystal, with 5 planes, of which the lowest 2 are held. Its back is bare and relaxed. This slab is the plain cut of the crystal's low-temperature form, and leaves out any reconstruction of the real face. Its lattice is r²SCAN+rVV10's, from our DFT code. Its free atoms were relaxed in r²SCAN in VASP, to a largest force of 0.03 eV/Å.", "threshold_in_r²SCAN": {"eV": 9.96, "between_eV": [9.697, 10.23], "found": "as the middle of those two kicks, to within 2.7%", "the_O_leaves_just_above_it_as": "O", "ratio_to_the_frozen_removal_energy": 1.13}, "the_kicked_atoms": {"about": "In r²SCAN, before the kick. Bonds are judged by distance, up to 1.25 times the covalent radii's sum, but none is counted between a compound's cations, and only one for an H on a non-metal. Bader's charges scatter by about 0.1 e between like atoms.", "kicked_mass_Da": 16.0, "depth_of_the_O_under_the_highest_atom_Å": 0.0, "bonds_to_the_rest_Å": {"O–Sr": [2.65, 2.71], "O–Ti": [1.84, 2.06]}, "Bader_charges_e": {"the_kicked_O": -1.21, "mean_of_the_atoms_that_hold_it": {"Sr": 1.62, "Ti": 2.21}}, "the_slab's_gap_on_these_k_points_eV": 1.66}, "frozen_removal_energy": {"about": "The energy to take the kicked atoms far away with every atom frozen, theirs and the slab's, as single points on the r²SCAN structure. The slab and the free atoms are each neutral, and each the lowest that a few starting spins led to. The other methods start from r²SCAN's electronic states, and only rVV10 has long-range dispersion. Nothing relaxes, so it's more than a desorption energy.", "eV": {"r²SCAN": 8.81, "r²SCAN+rVV10": 8.91, "PBEsol": 9.06, "RPBE": 8.08, "HSE06": 8.45}, "the_methods": "agree that it costs energy", "spread_eV": 0.98, "spread_%_of_r²SCAN's": 11.1, "moments_in_r²SCAN_μB": {"free O": 2, "the slab that is left": 1.94}}, "trials_in_r²SCAN": [{"kick_eV": 9.697, "outcome": "the O turned back", "after_fs": 165, "steps_calculated": 78, "highest_rise_Å": 4.05, "gained_by_changes_of_spin_state_eV": 0.01, "drift_of_the_total_energy_%_of_the_kick": 1.5}, {"kick_eV": 10.23, "outcome": "O leaves", "after_fs": 87, "steps_calculated": 55, "highest_rise_Å": 4.48, "kinetic_energy_along_the_normal_eV": 0.49, "binding_that_remains_eV": 0.34, "spare_eV": 0.09, "gained_by_changes_of_spin_state_eV": 0.01, "drift_of_the_total_energy_%_of_the_kick": 0.6}, {"kick_eV": 10.79, "outcome": "O leaves", "after_fs": 71, "steps_calculated": 53, "highest_rise_Å": 4.44, "kinetic_energy_along_the_normal_eV": 1.11, "binding_that_remains_eV": 0.42, "spare_eV": 0.63, "gained_by_changes_of_spin_state_eV": 0.01, "drift_of_the_total_energy_%_of_the_kick": 0.5}, {"kick_eV": 12.63, "outcome": "O leaves", "after_fs": 56, "steps_calculated": 54, "highest_rise_Å": 4.62, "kinetic_energy_along_the_normal_eV": 3.08, "binding_that_remains_eV": 0.48, "spare_eV": 2.57, "gained_by_changes_of_spin_state_eV": 0.02, "drift_of_the_total_energy_%_of_the_kick": 0.3}], "the_slowest_flight_that_left": {"about": "In r²SCAN, after the kick of 10.23 eV. The rise, the kinetic energy and the pull are along the normal, for the centre of mass of the kicked atoms with any ligands that hung on them, less any that have broken away. Their moment is that within the PAW spheres, which hold only part of it.", "columns": ["fs", "rise_Å", "kinetic_energy_eV", "the_cell's_potential_energy_eV", "pull_back_eV_per_Å", "moment_μB"], "rows": [[4.9, 0.54, 9.62, 0.63, 2.3, 0.0], [10.1, 1.07, 7.79, 2.36, 4.3, 0.0], [15.01, 1.52, 5.75, 4.15, 4.76, 0.0], [22.09, 2.04, 3.79, 5.68, 2.54, 0.87], [30.63, 2.57, 2.53, 6.53, 2.19, 0.94], [41.09, 3.08, 1.56, 7.26, 1.6, 1.03], [54.08, 3.57, 0.93, 7.92, 0.93, 1.14], [69.53, 4.04, 0.62, 8.2, 0.42, 1.26]], "hardest_pull_eV_per_Å": 4.76, "at_a_rise_of_Å": 1.52, "as_O_comes_clear": {"angle_from_the_normal_deg": 37, "kinetic_energy_of_its_sideways_motion_eV": 0.28, "kinetic_energy_of_the_slab_eV": 1.23, "largest_move_of_an_atom_of_the_slab_Å": 0.5}}, "least_energy_of_a_particle_that_could_give_the_kick": {"about": "By the kinematics of one elastic head-on collision, from the r²SCAN threshold. They hold only for one direct hit from behind the atom, as by an electron that has crossed a thin foil, and aren't thresholds for a plasma's ions.", "an_ion_eV": {"He": 15.6, "Ne": 10.1, "Ar": 12.2, "Kr": 18.5, "Xe": 25.7}, "an_electron_keV": 68.1}, "tests_of_the_method": {"The frozen removal energy in r²SCAN on a shifted 2×2 mesh": {"eV": 8.88, "difference_eV": 0.07, "difference_%": 0.8}}, "structure": {"about": "In Å, with atoms counted from 0.", "cell": [[11.005, 0.0, 0.0], [0.0, 11.005, 0.0], [0.0, 0.0, 21.8]], "symbols": ["Ti", "Ti", "Ti", "Ti", "Ti", "Ti", "Ti", "Ti", "O", "O", "O", "O", "O", "O", "O", "O", "O", "O", "O", "O", "O", "O", "O", "O", "Sr", "Sr", "Sr", "Sr", "Sr", "Sr", "Sr", "Sr", "O", "O", "O", "O", "O", "O", "O", "O", "Ti", "Ti", "Ti", "Ti", "Ti", "Ti", "Ti", "Ti", "O", "O", "O", "O", "O", "O", "O", "O", "O", "O", "O", "O", "O", "O", "O", "O", "Sr", "Sr", "Sr", "Sr", "Sr", "Sr", "Sr", "Sr", "O", "O", "O", "O", "O", "O", "O", "O", "Ti", "Ti", "Ti", "Ti", "Ti", "Ti", "Ti", "Ti", "O", "O", "O", "O", "O", "O", "O", "O", "O", "O", "O", "O", "O", "O", "O", "O"], "positions": [[2.747, 2.672, 2.094], [2.747, 8.174, 2.094], [8.249, 2.672, 2.094], [8.249, 8.174, 2.094], [10.997, 10.922, 2.092], [10.997, 5.42, 2.092], [5.495, 10.922, 2.092], [5.495, 5.42, 2.092], [1.368, 1.44, 2.019], [1.368, 6.943, 2.019], [6.871, 1.44, 2.019], [6.871, 6.943, 2.019], [4.133, 4.176, 2.0], [4.133, 9.679, 2.0], [9.636, 4.176, 2.0], [9.636, 9.679, 2.0], [4.113, 1.425, 2.011], [4.113, 6.928, 2.011], [9.615, 1.425, 2.011], [9.615, 6.928, 2.011], [1.376, 4.192, 2.007], [1.376, 9.694, 2.007], [6.878, 4.192, 2.007], [6.878, 9.694, 2.007], [-0.001, 2.709, 3.84], [-0.001, 8.211, 3.84], [5.502, 2.709, 3.84], [5.502, 8.211, 3.84], [2.739, 10.963, 3.839], [2.739, 5.46, 3.839], [8.241, 10.963, 3.839], [8.241, 5.46, 3.839], [2.755, 2.787, 3.94], [2.755, 8.29, 3.94], [8.258, 2.787, 3.94], [8.258, 8.29, 3.94], [10.994, 0.016, 3.94], [10.994, 5.518, 3.94], [5.492, 0.016, 3.94], [5.492, 5.518, 3.94], [10.974, 10.925, 5.912], [10.974, 5.423, 5.912], [5.471, 10.925, 5.912], [5.471, 5.423, 5.912], [2.747, 2.669, 5.911], [2.747, 8.171, 5.911], [8.249, 2.668, 5.911], [8.249, 8.171, 5.911], [3.976, 4.326, 5.926], [3.976, 9.828, 5.926], [9.478, 4.326, 5.926], [9.478, 9.828, 5.926], [1.509, 1.292, 5.9], [1.509, 6.794, 5.9], [7.011, 1.291, 5.9], [7.012, 6.794, 5.9], [1.245, 4.046, 5.918], [1.245, 9.548, 5.918], [6.748, 4.046, 5.918], [6.748, 9.548, 5.918], [4.279, 1.576, 5.908], [4.279, 7.078, 5.908], [9.781, 1.576, 5.908], [9.781, 7.078, 5.908], [2.708, 10.975, 7.99], [2.708, 5.473, 7.99], [8.21, 10.975, 7.99], [8.21, 5.473, 7.99], [10.976, 2.727, 7.993], [10.976, 8.229, 7.993], [5.474, 2.727, 7.993], [5.474, 8.229, 7.993], [0.01, 0.024, 7.881], [0.01, 5.526, 7.881], [5.513, 0.024, 7.881], [5.513, 5.526, 7.881], [2.76, 2.755, 7.881], [2.76, 8.257, 7.881], [8.262, 2.755, 7.881], [8.262, 8.257, 7.881], [2.669, 2.738, 9.742], [2.669, 8.24, 9.742], [8.171, 2.738, 9.742], [8.171, 8.24, 9.742], [10.92, 10.994, 9.742], [10.92, 5.492, 9.742], [5.417, 10.994, 9.741], [5.417, 5.492, 9.741], [1.43, 1.377, 9.838], [1.43, 6.879, 9.838], [6.932, 1.377, 9.838], [6.932, 6.879, 9.838], [4.198, 4.112, 9.826], [4.198, 9.615, 9.826], [9.7, 4.112, 9.826], [9.7, 9.614, 9.826], [4.18, 1.371, 9.842], [4.18, 6.874, 9.842], [9.682, 1.372, 9.842], [9.682, 6.874, 9.842], [1.446, 4.139, 9.833], [1.446, 9.641, 9.833], [6.949, 4.139, 9.833], [6.949, 9.641, 9.833]], "held_atoms": [0, 1, 2, 3, 4, 5, 6, 7, 8, 9, 10, 11, 12, 13, 14, 15, 16, 17, 18, 19, 20, 21, 22, 23, 24, 25, 26, 27, 28, 29, 30, 31, 32, 33, 34, 35, 36, 37, 38, 39], "kicked_atoms": [88], "direction_of_the_kick": [0, 0, 1], "moves_of_over_0.2_Å_by_the_end_of_the_trial_at_10.23_eV": {"Ti 44": [-0.04, -0.01, 0.23], "O 48": [-0.01, -0.08, 0.19], "O 76": [-0.14, -0.14, 0.12], "Ti 80": [0.26, 0.2, 0.38], "Ti 84": [-0.08, -0.16, 0.1], "O 88": [0.71, 0.85, 4.48], "O 94": [-0.2, 0.14, -0.02], "O 96": [-0.25, -0.1, 0.34], "O 98": [0.17, 0.01, 0.34], "O 100": [-0.1, -0.29, 0.39], "O 101": [-0.01, 0.18, 0.34]}}, "run_times": ["r²SCAN relaxation in VASP (104 atoms): 710 s on 32 vCPUs (Intel Xeon).", "single point in VASP (r²SCAN), 7 runs (103 to 104 atoms): 90 to 1,262 s each on 32 vCPUs (AMD EPYC, Intel Xeon).", "single points of a free atom or molecule in VASP, in several spin states (r²SCAN) (1 atoms): 37 s on 16 vCPUs (AMD EPYC).", "a leg of a r²SCAN trajectory in VASP, 15 runs (104 atoms): 963 to 9,513 s each on 32 vCPUs (AMD EPYC, Intel Xeon).", "single points in VASP (r²SCAN, r²SCAN+rVV10, PBEsol, RPBE), 2 runs (103 to 104 atoms): 225 to 506 s each on 32 vCPUs (AMD EPYC).", "single points of a free atom or molecule in VASP, in several spin states (r²SCAN, r²SCAN+rVV10, PBEsol, RPBE) (1 atoms): 45 s on 16 vCPUs (AMD EPYC).", "r²SCAN single point in VASP, with Bader's charges by critic2 (104 atoms): 160 s on 32 vCPUs (AMD EPYC).", "single points in VASP (r²SCAN, HSE06), 2 runs (103 to 104 atoms): 710 to 2,841 s each on 32 vCPUs (AMD EPYC).", "single points of a free atom or molecule in VASP, in several spin states (r²SCAN, HSE06) (1 atoms): 55 s on 16 vCPUs (AMD EPYC)."]}